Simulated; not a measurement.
{"formula": "Hf4Bi3S", "space_group": "Pmmn", "property": "relaxed structure and formation energy", "method": {"name": "r²SCAN+rVV10", "program": "dft", "known_error": "On layered crystals in our tests, it missed measured formation enthalpies by 0.08 eV per atom and volumes by 1.9% on average. Its competing phases and elements may have used any of our builds. Put on one zero, their energies agreed within 0.13 meV per atom in nine of ten, but about one magnetic run in fifty ended in another state."}, "notes": ["A learned potential took the relaxation's first steps, and DFT finished it. No distortion of lower symmetry was looked for, except any that an order of spins or orbitals brings, so the crystal may be unstable against one.", "The values with spin–orbit coupling rest on a further run, with no atom moved. All the others leave it out.", "The hull is built from a list of measured and predicted phases of these elements, in the same method. Most of those were relaxed by a learned potential and then loosely by DFT, which in a few left the potential's cell as it was.", "In our tests the cohesive energies of 22 transition metals missed by 0.4 eV per atom on average, and a compound carries its elements' errors in proportion.", "Without spin–orbit coupling, which lowers free atoms of Tl, Pb, Bi and Po, the cohesive energy is too high.", "The states at the Fermi level are averaged over about 0.1 eV.", "A label such as Hf1 counts that element's sites, in the structure's order.", "The formation energy is relative to hcp Hf, rhombohedral Bi and orthorhombic S₈.", "Our list of phases has no other structure of this formula, so none was compared."], "structure": {"origin_choice": 2, "cell": {"a": 5.197, "b": 10.441, "c": 7.474}, "sites": [["Hf", "2a", 0.25, 0.25, 0.1047], ["Hf", "2b", 0.25, 0.75, 0.1465], ["Hf", "4e", 0.25, 0.511, 0.8844], ["Bi", "2a", 0.25, 0.25, 0.6829], ["Bi", "4e", 0.25, 0.0085, 0.3098], ["S", "2b", 0.25, 0.75, 0.8019]], "relaxed_in": "r²SCAN+rVV10", "before_relaxation": {"source": "a calculated one from the Alexandria database", "space_group": "Pmmn", "origin_choice": 2, "cell": {"a": 5.192, "b": 10.474, "c": 7.992}, "sites": [["Hf", "2a", 0.25, 0.25, 0.0901], ["Hf", "2b", 0.25, 0.75, 0.1426], ["Hf", "4e", 0.25, 0.5119, 0.8936], ["Bi", "2a", 0.25, 0.25, 0.6901], ["Bi", "4e", 0.25, 0.0122, 0.2991], ["S", "2b", 0.25, 0.75, 0.8206]]}}, "values": {"formation_energy_eV_per_atom": -0.566, "energy_above_hull_meV_per_atom": 83, "cohesive_energy_eV_per_atom": 5.25, "band_gap_eV": 0.0, "states_at_fermi_level_per_eV_per_atom": 0.39, "unenhanced_sommerfeld_coefficient_mJ_per_K2_per_mol_of_atoms": 0.91, "density_g_per_cm3": 11.24, "volume_Å3_per_atom": 25.35, "magnetic_order": "none", "formation_energy_with_spin_orbit_eV_per_atom": -0.569, "band_gap_with_spin_orbit_eV": 0.0, "states_at_fermi_level_with_spin_orbit_per_eV_per_atom": 0.33, "dimensions_of_bonding": 2, "is_polar": false, "nearest_neighbours_Å": {"Hf–S": 2.57, "Hf–Bi": 2.89}, "neighbours": {"Hf1": "2 S at 2.69 Å, 3 Bi (2 at 2.95 and 1 at 3.15 Å) and 8 Hf (2 at 3.18, 2 at 3.21 and 4 at 3.60 Å)", "Hf2": "1 S at 2.58 Å, 4 Bi (2 at 2.89 and 2 at 2.96 Å) and 8 Hf (2 at 3.17, 2 at 3.21 and 4 at 3.77 Å)", "Hf3": "1 S at 2.57 Å, 4 Bi (2 at 2.98, 1 at 3.11 and 1 at 3.19 Å) and 8 Hf (4 at 3.13 to 3.18 and 4 at 3.60 to 3.77 Å)", "Bi1": "5 Hf (2 at 2.89, 2 at 3.11 and 1 at 3.15 Å)", "Bi2": "5 Hf at 2.95 to 3.19 Å", "S": "5 Hf (2 at 2.57, 1 at 2.58 and 2 at 2.69 Å)"}, "shortest_distances_of_other_pairs_Å": {"Bi–Bi": 3.75}, "lowest_mixture_of_other_formulas": [{"formula": "HfBi", "space_group": "Cmcm", "share_of_atoms": 0.75, "formation_energy_eV_per_atom": -0.286, "structure_is_from": "the Materials Project"}, {"formula": "HfS", "space_group": "P-6m2", "share_of_atoms": 0.25, "formation_energy_eV_per_atom": -1.741, "structure_is_from": "the Materials Project"}], "energy_above_that_mixture_meV_per_atom": 83}, "notes_on_the_results": {"notes": ["The strongest bonds, judged by their lengths, form layers, and the shortest contact between those is Bi–Bi at 3.76 Å.", "No lower state came from starting with parallel spins."]}, "run_times": {"relaxation_and_ground_state": ["The learned potential PET-MAD, first guess at the structure, which DFT may not use (16 atoms): 18 s on 4 vCPUs (Intel Xeon).", "r²SCAN+rVV10 single point, 3 runs (16 atoms, spin-polarised): from 14 s to 15 s (both of those: 90 k-points, light settings) on 16 vCPUs (Intel Xeon), summing to 44 s.", "r²SCAN+rVV10 single point (16 atoms, 90 k-points, light settings): 32 s on 4 vCPUs (Intel Xeon).", "r²SCAN+rVV10 relaxation, 2 runs (16 atoms): 45 s (210 k-points, 6 steps) and 47 s (96 k-points, 9 steps) on 16 vCPUs (Intel Xeon).", "r²SCAN+rVV10 single point with band energies (16 atoms, 108 k-points, bands at 129 k-points): 30 s on 16 vCPUs (Intel Xeon).", "r²SCAN+rVV10 single point with density of states (16 atoms, 64 k-points, 512-point k-mesh for the density of states): 26 s on 16 vCPUs (Intel Xeon).", "r²SCAN+rVV10+SOC single point with density of states (16 atoms, 64 k-points, 512-point k-mesh for the density of states): 2.3 min on 16 vCPUs (Intel Xeon).", "Together these used 92 vCPU-minutes."]}}